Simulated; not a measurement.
{"material": "amorphous SiO₂/largely crystalline HfO₂ with an oxide layer of 50% Ba and 50% Y", "family": "dipole layers between amorphous silica and largely crystalline hafnia", "design": {"dopant": "Y", "codopant": "Ba", "share": 50}, "added_cations_1e14_per_cm2": {"Ba": 3.63, "Y": 3.63}, "method": "Learned potentials made this structure. NEP89 quenched the two films, and PET-MAD relaxed them, and then, with every mass set to 25 u, melted the middle of the stack at 5000 K, held it at 3200 K for 4.5 ps, cooled it to 1400 K in 9 ps and then to 100 K, and relaxed it. r²SCAN at 500 eV (PAW, Γ point, dipole correction) then relaxed it for up to 12 steps, towards 0.12 eV/Å. Atoms tagged 0 stayed where the potentials put them, and those tagged 2 moved as one body. The undoped stacks' and crystalline oxides' values were calculated beforehand in the DFT code, with the same PAW files. A threshold shift is the vacuum step of a blank, which is the same stack with a layer of HfO₂, less this stack's.", "check_against_measurements": "This method missed its check: for six elements, differences between mean shifts were 0.32 V off, where 0.25 was allowed and predicting no change gives 0.44. That supports a large change's direction, and not its size. The other quantities are unchecked. No measured shift was compared for Ba. Measured with Y alone, in other stacks: −0.14 V for 0.1 nm of its oxide, and −0.22 V for 0.7 nm (Zheng et al., IEEE Transactions on Electron Devices, 2022).", "limits": "There is no silicon channel, gate metal or fixed charge, and the layer was put at the interface by hand. The potentials have no explicit long-range electrostatics. PET-MAD's energies favour large dipoles more than r²SCAN's do, so it probably exaggerates differences between layers. The slab's free faces can set its gap. The melt's height is fixed by an assumed volume for each oxide, which the added thickness mostly repeats.", "note": "This is one small glass. Its step scatters from glass to glass by 0.6 to 1.2 V, depending on the layer, so only the mean of many is a prediction. A state's shares are as the DFT code divides it among the atoms, and another division would give other shares.", "zero_of_the_shifts": "The blank only adds HfO₂ to HfO₂, which should shift nothing, yet its vacuum step lies 0.26 ± 0.05 V from that of the stack with no layer, for an unknown cause. So the zero of these shifts is unsure by about that much, and those from the blank were mostly more negative than the measured ones.", "threshold_shift_of_all_cells_V": {"mean": -1.091, "standard_error": 0.063, "cells": 128, "mean_from_the_stack_with_no_layer": -0.827}, "r2SCAN": {"vacuum_step_hafnia_less_silica_eV": -0.572, "slab_gap_eV": 3.97, "highest_filled_state_shares": {"O": 0.95, "Si": 0.0, "Hf": 0.01, "Ba": 0.01, "Y": 0.03}, "lowest_empty_state_shares": {"O": 0.39, "Si": 0.0, "Hf": 0.61, "Ba": 0.0, "Y": 0.0}, "threshold_shift_V": -1.351, "largest_force_left_eV_per_angstrom": 0.074, "dopants": {"Ba": {"effective_coordination_number": 4.72, "oxygen_bond_angstrom": 2.67, "share_of_its_oxygens_on_Si": 0.71, "share_of_its_oxygens_on_Hf": 0.29}, "Y": {"effective_coordination_number": 5.06, "oxygen_bond_angstrom": 2.261, "share_of_its_oxygens_on_Si": 0.24, "share_of_its_oxygens_on_Hf": 0.71}}, "Si_O_Si_bridges": 43, "oxygens_on_one_Si": 10, "O_O_bonds": 0}, "structure_from_the_learned_potentials": {"cell_angstrom": [10.5, 10.5, 30.0], "elements": "O O O O O Si O Si O O O O Si O Si O Si O Si O O O O Si O Si Si Si O Si O O O Si O Si Si O Si Si O O Si O O Si O Si O O O O O O O Si Si O O O O Si O O O O O O Si O O Si O O O O Hf O Hf Hf Hf Hf O O O O O O O Hf O O O O O O Hf O Hf Hf O O O O O O Hf O O O O Hf O Hf O O O Hf O Hf O O O O Hf O O O O O Hf Hf Hf O O Hf Hf O O Hf O Hf Hf Hf O O O Ba Y Y Y Ba Y O O O O O Ba O O Ba", "tags": "111010001010100110011111111010010001111111010010001100111010000001000010112111222221212221211121221211112122112121212222221122122212111112112112111111111111111111", "positions_angstrom": [[3.252, 2.131, 9.802], [2.273, 7.73, 10.088], [10.079, 7.095, 14.699], [7.817, 4.798, 8.206], [9.143, 5.011, 10.51], [1.522, 1.25, 6.455], [5.402, 3.393, 7.949], [4.64, 0.647, 6.586], [3.959, 1.271, 13.136], [2.52, 8.545, 5.635], [4.131, 4.783, 9.965], [1.077, 5.396, 6.936], [4.204, 0.822, 9.579], [9.558, 6.74, 8.167], [8.636, 4.002, 7.05], [9.78, 0.967, 9.779], [3.049, 6.689, 13.528], [3.071, 0.876, 6.341], [10.462, 2.067, 8.808], [8.328, 6.349, 12.834], [2.065, 7.695, 12.699], [8.874, 8.85, 13.157], [4.127, 7.58, 14.349], [8.981, 6.468, 11.364], [1.318, 1.365, 11.535], [1.257, 7.979, 11.339], [5.178, 1.756, 12.236], [1.106, 8.886, 6.352], [7.479, 2.749, 15.556], [4.436, 5.568, 5.954], [0.708, 10.421, 5.892], [0.743, 3.114, 9.798], [4.964, 9.688, 5.952], [10.241, 6.297, 6.748], [1.336, 2.779, 5.849], [8.833, 1.826, 15.458], [8.676, 7.495, 14.068], [6.59, 1.473, 12.896], [3.94, 4.451, 11.538], [0.026, 0.434, 11.158], [3.884, 5.772, 12.429], [8.007, 7.018, 10.141], [2.011, 4.146, 6.482], [0.599, 9.444, 11.101], [1.316, 8.785, 7.979], [4.153, 4.334, 8.434], [2.483, 3.706, 11.73], [5.995, 3.208, 6.424], [0.04, 7.7, 5.97], [4.352, 5.691, 7.574], [10.485, 7.0, 11.363], [9.412, 0.67, 12.29], [7.597, 3.036, 6.319], [9.241, 5.176, 6.08], [3.134, 10.11, 9.641], [1.973, 2.579, 10.686], [9.509, 10.261, 13.677], [9.753, 3.099, 7.79], [0.488, 10.282, 14.246], [5.626, 4.54, 5.56], [3.855, 8.33, 7.874], [4.02, 8.399, 6.244], [4.667, 7.1, 5.508], [5.421, 1.825, 5.82], [1.115, 1.322, 8.0], [5.238, 0.922, 10.787], [2.792, 3.655, 7.835], [5.012, 0.698, 8.17], [2.661, 8.774, 8.896], [3.067, 4.83, 5.44], [5.123, 3.42, 11.95], [8.626, 5.834, 9.135], [5.837, 5.116, 16.978], [5.49, 7.662, 17.305], [2.276, 1.942, 24.559], [4.099, 2.669, 18.658], [3.84, 9.48, 20.39], [6.07, 10.491, 16.756], [7.526, 8.34, 24.132], [2.274, 5.753, 23.037], [0.525, 8.341, 24.135], [0.526, 3.089, 24.134], [7.526, 6.866, 22.744], [9.273, 2.971, 20.515], [0.525, 9.591, 22.55], [2.325, 7.011, 17.228], [0.526, 1.618, 22.744], [5.777, 7.194, 24.558], [0.526, 4.341, 22.552], [5.767, 6.416, 18.866], [9.273, 9.634, 24.505], [0.556, 5.727, 18.939], [2.253, 5.521, 20.92], [9.636, 7.721, 17.524], [9.274, 1.942, 24.558], [9.266, 0.332, 20.9], [4.026, 8.339, 24.135], [7.524, 1.617, 22.744], [7.515, 4.091, 17.045], [5.775, 5.753, 23.036], [1.943, 8.405, 19.958], [2.302, 3.008, 20.497], [5.807, 5.422, 20.823], [7.473, 7.798, 15.079], [2.275, 7.193, 24.56], [3.978, 5.307, 18.808], [5.774, 0.504, 23.034], [9.275, 7.192, 24.56], [5.784, 10.286, 20.64], [9.508, 8.28, 20.431], [4.023, 4.339, 22.553], [0.522, 9.673, 20.495], [7.525, 9.59, 22.548], [2.49, 6.637, 19.234], [4.023, 9.589, 22.551], [7.547, 2.733, 18.567], [2.273, 9.634, 24.508], [2.275, 0.504, 23.035], [0.526, 6.867, 22.745], [9.275, 0.505, 23.033], [5.775, 1.944, 24.559], [5.775, 4.385, 24.51], [8.439, 0.333, 14.792], [9.294, 5.49, 20.921], [7.525, 3.089, 24.135], [4.026, 1.617, 22.745], [3.695, 0.049, 18.767], [4.025, 6.866, 22.748], [7.523, 4.34, 22.551], [2.272, 4.384, 24.511], [7.476, 3.954, 20.481], [9.276, 5.754, 23.035], [7.712, 9.462, 20.436], [9.43, 1.485, 16.906], [0.534, 0.27, 18.839], [2.319, 1.691, 18.648], [4.123, 3.886, 20.354], [9.275, 4.383, 24.508], [2.254, 0.247, 20.977], [9.395, 1.608, 18.912], [5.776, 9.635, 24.507], [0.556, 4.131, 20.37], [9.196, 6.707, 19.195], [4.025, 3.089, 24.136], [7.61, 5.329, 18.909], [0.534, 2.883, 18.718], [2.389, 5.711, 14.669], [5.631, 9.942, 14.32], [4.169, 6.352, 16.164], [0.391, 6.096, 16.338], [5.73, 1.133, 18.547], [1.184, 9.565, 16.544], [7.366, 8.832, 17.069], [7.894, 0.002, 18.772], [9.822, 2.583, 14.445], [9.206, 4.91, 16.732], [5.838, 2.809, 20.611], [2.202, 1.427, 16.747], [8.162, 3.297, 12.671], [7.288, 7.848, 19.266], [4.342, 7.645, 19.8], [1.877, 2.205, 14.359]]}, "structure_after_r2SCAN": {"cell_angstrom": [10.5, 10.5, 30.0], "elements": "O O O O O Si O Si O O O O Si O Si O Si O Si O O O O Si O Si Si Si O Si O O O Si O Si Si O Si Si O O Si O O Si O Si O O O O O O O Si Si O O O O Si O O O O O O Si O O Si O O O O Hf O Hf Hf Hf Hf O O O O O O O Hf O O O O O O Hf O Hf Hf O O O O O O Hf O O O O Hf O Hf O O O Hf O Hf O O O O Hf O O O O O Hf Hf Hf O O Hf Hf O O Hf O Hf Hf Hf O O O Ba Y Y Y Ba Y O O O O O Ba O O Ba", "tags": "111010001010100110011111111010010001111111010010001100111010000001000010112111222221212221211121221211112122112121212222221122122212111112112112111111111111111111", "positions_angstrom": [[3.272, 2.125, 9.797], [2.345, 7.692, 10.07], [10.242, 6.908, 14.756], [7.817, 4.798, 8.206], [9.196, 4.96, 10.455], [1.522, 1.25, 6.455], [5.402, 3.393, 7.949], [4.64, 0.647, 6.586], [4.101, 1.135, 13.176], [2.52, 8.545, 5.635], [4.17, 4.742, 9.976], [1.077, 5.396, 6.936], [4.213, 0.809, 9.584], [9.558, 6.74, 8.167], [8.636, 4.002, 7.05], [9.823, 0.942, 9.792], [3.157, 6.601, 13.556], [3.071, 0.876, 6.341], [10.462, 2.067, 8.808], [8.498, 6.18, 12.858], [2.167, 7.596, 12.697], [9.078, 8.648, 13.155], [4.226, 7.483, 14.403], [9.084, 6.376, 11.364], [1.355, 1.329, 11.522], [1.349, 7.906, 11.345], [5.271, 1.664, 12.24], [1.106, 8.886, 6.352], [7.649, 2.449, 15.625], [4.436, 5.568, 5.954], [0.708, 10.421, 5.892], [0.763, 3.104, 9.798], [4.964, 9.688, 5.952], [10.241, 6.297, 6.748], [1.336, 2.779, 5.849], [9.011, 1.549, 15.514], [8.856, 7.317, 14.095], [6.708, 1.397, 12.852], [3.997, 4.381, 11.552], [0.093, 0.359, 11.144], [4.005, 5.705, 12.444], [8.056, 6.98, 10.202], [2.011, 4.146, 6.482], [0.694, 9.377, 11.089], [1.316, 8.785, 7.979], [4.153, 4.334, 8.434], [2.518, 3.673, 11.738], [5.995, 3.208, 6.424], [0.04, 7.7, 5.97], [4.352, 5.691, 7.574], [10.587, 6.908, 11.33], [9.508, 0.511, 12.312], [7.597, 3.036, 6.319], [9.241, 5.176, 6.08], [3.124, 10.116, 9.628], [1.992, 2.562, 10.688], [9.678, 10.074, 13.672], [9.753, 3.099, 7.79], [0.657, 10.09, 14.242], [5.626, 4.54, 5.56], [3.855, 8.33, 7.874], [4.02, 8.399, 6.244], [4.667, 7.1, 5.508], [5.421, 1.825, 5.82], [1.115, 1.322, 8.0], [5.268, 0.87, 10.773], [2.792, 3.655, 7.835], [5.012, 0.698, 8.17], [2.661, 8.774, 8.896], [3.067, 4.83, 5.44], [5.154, 3.324, 11.961], [8.626, 5.834, 9.135], [6.062, 4.861, 16.964], [5.672, 7.376, 17.402], [2.52, 1.513, 24.624], [4.326, 2.316, 18.714], [4.075, 9.103, 20.449], [6.308, 10.206, 16.816], [7.77, 7.911, 24.196], [2.518, 5.325, 23.101], [0.769, 7.912, 24.199], [0.77, 2.661, 24.199], [7.77, 6.438, 22.808], [9.5, 2.586, 20.57], [0.769, 9.163, 22.614], [2.537, 6.677, 17.289], [0.77, 1.19, 22.809], [6.02, 6.766, 24.623], [0.77, 3.912, 22.616], [5.976, 6.07, 18.924], [9.517, 9.205, 24.57], [0.768, 5.364, 18.989], [2.494, 5.122, 20.966], [9.837, 7.374, 17.598], [9.518, 1.513, 24.622], [9.512, -0.051, 20.96], [4.27, 7.911, 24.2], [7.768, 1.188, 22.808], [7.712, 3.803, 17.104], [6.019, 5.324, 23.101], [2.172, 8.04, 19.983], [2.53, 2.62, 20.547], [6.048, 5.04, 20.871], [7.637, 7.616, 15.085], [2.519, 6.764, 24.625], [4.211, 4.945, 18.853], [6.018, 0.075, 23.098], [9.519, 6.764, 24.624], [6.021, 9.902, 20.712], [9.745, 7.912, 20.496], [4.267, 3.911, 22.618], [0.766, 9.305, 20.555], [7.769, 9.162, 22.613], [2.71, 6.265, 19.286], [4.267, 9.161, 22.615], [7.783, 2.402, 18.612], [2.517, 9.206, 24.573], [2.518, 0.076, 23.099], [0.77, 6.439, 22.81], [9.519, 0.076, 23.098], [6.019, 1.515, 24.623], [6.018, 3.956, 24.575], [8.594, 0.098, 14.787], [9.518, 5.101, 20.974], [7.769, 2.66, 24.199], [4.269, 1.189, 22.81], [3.944, -0.309, 18.84], [4.269, 6.437, 22.812], [7.767, 3.912, 22.616], [2.516, 3.956, 24.576], [7.707, 3.585, 20.533], [9.519, 5.325, 23.1], [7.955, 9.095, 20.503], [9.634, 1.134, 16.933], [0.759, -0.099, 18.887], [2.559, 1.316, 18.71], [4.344, 3.523, 20.412], [9.519, 3.954, 24.572], [2.49, -0.14, 21.036], [9.619, 1.251, 18.959], [6.02, 9.206, 24.572], [0.786, 3.751, 20.424], [9.418, 6.357, 19.282], [4.269, 2.66, 24.2], [7.837, 4.98, 18.947], [0.76, 2.517, 18.771], [2.509, 5.591, 14.666], [5.843, 9.841, 14.353], [4.379, 6.161, 16.174], [0.562, 5.834, 16.375], [5.97, 0.798, 18.638], [1.336, 9.255, 16.564], [7.548, 8.523, 17.141], [8.124, -0.355, 18.839], [9.985, 2.327, 14.495], [9.405, 4.572, 16.676], [6.07, 2.44, 20.663], [2.419, 1.072, 16.802], [8.335, 3.175, 12.799], [7.508, 7.489, 19.342], [4.559, 7.259, 19.883], [2.031, 1.943, 14.438]]}, "run_times": ["melt and quench of 2 cells with the learned potential PET-MAD, 64 runs (162 atoms): 2,029 to 4,530 s each on 4 vCPUs (AMD EPYC, Intel Xeon).", "r²SCAN relaxation, 128 runs (162 atoms): 105 to 1,453 s each on 16 vCPUs (AMD EPYC, Intel Xeon).", "HSE06 single point, 4 runs (162 atoms): 361 to 460 s each on 16 vCPUs (AMD EPYC)."]}